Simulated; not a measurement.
{"formula": "SrCu2O4", "space_group": "I4_1/a", "property": "vacancy", "of": {"defect": "Cu vacancy", "charge": 0}, "method": {"name": "r²SCAN supercell, relaxed in a fixed cell", "program": "dft", "known_error": "In 25 pure metals the vacancy's energy was 0.3 eV from the measured one on average and up to 1.1 eV off, and five vacancies other than O's in compounds with a gap were 0.2 to 1.1 eV too low; no alloy or metallic compound was checked, and of magnetic compounds only two oxides, whose O vacancies were 0.3 and 0.9 eV too high."}, "notes": ["It is in a supercell of 84 atoms that repeats every 10.5 Å.", "In the compound the chemical potential of Cu is at most its element's, and wherever it is lower, the vacancy costs less by as much.", "This functional tends to spread electrons that may really be localised, with a distortion and a deep level, and no starting structure was made to localise a single one.", "Only the neutral defect was calculated, though in a crystal with a gap a charged one may cost less.", "The remaining notes are on the crystal's structure and ground state.", "In our tests on oxides and fluorides of Cu or Ag that is beyond divalent, the gap in r²SCAN was typically 45 to 65% narrower than HSE06's, which may itself be too wide."], "structure": {"origin_choice": 2, "cell": {"a": 5.954, "c": 9.464}, "sites": [["Sr", "4a", 0, 0.25, 0.125], ["Cu", "8d", 0, 0, 0.5], ["O", "16f", 0.1426, 0.0103, 0.3283]], "relaxed_in": "r²SCAN", "starting_structure": "a calculated one, made by putting other elements into a structure from the Materials Project or the Crystallography Open Database and relaxing it with the learned potential PET-OMat"}, "values": {"formation_energy_with_its_atom_put_in_its_element_eV": 4.52, "the_same_with_no_atom_moved_eV": 5.93, "element_as": "fcc Cu (space group Fm-3m)", "change_of_net_moment_muB": 0.9}, "ground_state": {"method": "r²SCAN", "program": "dft", "energy_above_hull_meV_per_atom": 0, "magnetic_order": "none"}, "notes_on_the_results": {"notes": ["Relaxing moves the nearest atoms: 4 O by 0.10 to 0.49 Å inwards. That counts only the distance from the site, and the whole move is up to 0.97 Å. The distances that shorten by 0.4 Å or more, to under 3.6 Å, are 2 O–O from 2.65 to 1.40 Å, 2 O–Sr from 3.85 to 3.31 Å, 2 Cu–O from 3.55 to 2.71 Å, 1 O–O from 3.67 to 2.69 Å, 2 O–O from 3.53 to 2.93 Å and 2 O–O from 4.41 to 3.56 Å.", "The crystal's gap in r²SCAN is 1.02 eV, and the vacancy leaves 1.0 electrons in the conduction band or near it. In so small a cell, the vacancy's energy can lie 0.5 eV from a lone one's.", "A learned potential (PET-OMat) gave DFT its first guess. It also pushed the atoms around this vacancy to look for other minima, and the lowest that it reached in that way led DFT to a higher form. Three further starting structures for DFT had a new bond between two of the vacancy's anions. Those gave no clearly lower form. Also relaxed: the same site from a starting structure with bonded anions, 0.10 eV higher (its largest move is O's 1.09 Å, its shortest new contact is O–O at 1.31 Å and its highest filled level lies about 0.4 eV above the valence band); the same site from a pushed guess, 0.17 eV higher (its largest move is O's 0.98 Å, its shortest new contact is O–O at 1.39 Å and its highest filled level lies about 0.3 eV above the valence band); the same site from a starting structure with bonded anions, 0.73 eV higher (its largest move is O's 1.17 Å, its shortest new contact is O–O at 1.35 Å and its highest filled level lies about 0.3 eV above the valence band); the same site from the undistorted crystal, 1.09 eV higher."]}, "run_times": {"this_property": ["The learned potential PET-OMat, relaxations of a supercell with a vacancy (83 atoms, 1 defect position): 62 s on 16 vCPUs (AMD EPYC).", "r²SCAN relaxation in a fixed cell, 13 runs (8 k-points): from 33 s (84 atoms, 4 steps) to 2.6 min (83 atoms, spin-polarised, 7 steps) on 16 vCPUs (AMD EPYC), summing to 16 min.", "r²SCAN single point, 17 runs (83 atoms, spin-polarised): from 43 s (8 k-points) to 2.4 min (3×3×3 k-mesh) on 16 vCPUs (AMD EPYC), summing to 18 min.", "r²SCAN single point, 2 runs (14 atoms): 9 s (48 k-points) and 18 s (162 k-points) on 4 vCPUs (AMD EPYC).", "Together these used 9.5 vCPU-hours.", "Its runs, timed or not, include those on the perfect crystal, but not any shared ones behind its element's energy."]}}